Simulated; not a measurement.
{"formula": "SrMg4Au", "space_group": "Pmma", "property": "surface energy and work function", "of": {"face": "(1 0 0)", "termination": "half a plane of Mg, with Mg at 0.59 Å and SrMgAu at 2.22 Å beneath it as cut"}, "method": {"name": "r²SCAN on a slab", "program": "dft", "known_error": "In our r²SCAN tests, work functions were 0.2 eV too low on average and up to 0.7 (37 faces of 16 crystals), and five elements' mean surface energies within 21% of measurement; compounds' are untested."}, "notes": ["The surface stress is rough: in our test on one face of a metal, it went from 0.8 to 1.9 N/m with the mesh and the thickness.", "The cut leaves half of one plane on each side, and a face that ends in a whole plane can have very different values.", "The cut breaks 20.2 Mg–Mg (3.13 to 3.50 Å), 14.5 Sr–Mg (3.66 to 3.88 Å) and 2.9 Mg–Au (2.69 Å) bonds per nm², for the two new faces together.", "The slab is bare and stoichiometric. A learned potential (PET-OMat) chose its cut and starting positions, from which r²SCAN relaxed it. A reconstruction may have been missed, and no other thickness was tried.", "The values leave out spin–orbit coupling."], "values": {"surface_energy_J_per_m2": 0.83, "work_function_eV": 3.28, "tensile_surface_stress_averaged_over_directions_N_per_m": 0.2, "outer_atoms_move_out_from_slab_middle_A": {"Mg": -0.13}}, "structure": {"cell": {"a": 8.865, "b": 4.379, "c": 7.896}, "sites": [["Sr", "2e", 0.25, 0, 0.4027], ["Mg", "2a", 0, 0, 0], ["Mg", "2f", 0.25, 0.5, 0.0429], ["Mg", "4j", 0.0662, 0.5, 0.7087], ["Au", "2e", 0.25, 0, 0.8066]], "relaxed_in": "r²SCAN", "starting_structure": "a calculated one from the Alexandria database", "slab": {"atoms": 48, "thickness_A": 17.7, "surface_cell": {"a": 4.38, "b": 15.79, "gamma": 90.0}}}, "ground_state": {"method": "r²SCAN", "program": "dft", "energy_above_hull_meV_per_atom": 11, "magnetic_order": "none"}, "notes_on_the_results": {"notes": ["Another cut of this face gives 0.84 J/m², as the mean of its two sides.", "Another cut of this face gives 0.83 J/m², as the mean of its two sides."]}, "run_times": {"this_property": ["The learned potential PET-OMat, first guess at the structure, which DFT may not use (12 atoms): 12 s on 4 vCPUs (AMD EPYC).", "The learned potential PET-OMat, screening and relaxations of candidate slabs, 3 runs (at most 112 atoms): from 52 s (1 face) to 4.6 min (13 faces) on 16 vCPUs (AMD EPYC), summing to 6.4 min.", "r²SCAN relaxation in a fixed cell, 6 runs (cell with vacuum, 4 steps): from 35 s (24 atoms, 45 k-points) to 93 s (48 atoms, 18 k-points) on 16 vCPUs, summing to 6.5 min.", "r²SCAN single point, 11 runs: from 13 s (12 atoms, 728 k-points) to 3.5 min (48 atoms, 52 k-points, cell with vacuum) on 16 vCPUs, summing to 10 min.", "Together these used 6.2 vCPU-hours.", "These runs were for 6 cuts of its faces together."]}}